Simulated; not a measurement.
{"formula": "C14H11Br2N3O2", "space_group": "P-1", "property": "orbital make-up of the electronic states", "method": {"name": "r²SCAN+rVV10, with Löwdin's projections of the states", "program": "our DFT code", "known_error": "In our tests on 61 crystals, our DFT code and VASP agreed within 0.05 eV on a centre and 1 point on a share nine times in ten, but another choice of orbitals often changes a share by 10 to 60% of itself, and typically moves a centre by 0.1 eV, or by 0.3 for an early metal's d and 0.7 for a metal's p."}, "notes": ["Our DFT code projects the states on free atoms' orbitals, made orthogonal by Löwdin's method, and our own script averages over energy, so counts and shares are approximate.", "A shell's centre is the mean energy of the middle 80% of its filled states, over all its element's atoms, and its marks are the means around their 10% and 90% points. Its count includes its share of the bonds, so a formally empty shell has one too.", "What a shell has below the lowest energy that is counted, as in the 2s bands of N, O and F, is left out, so its count can be short.", "Energies are from the valence-band top, and states are counted down to −12 eV. A shell may have gaps between its marks, so its centre is a mean and needn't be a level. Weight in a distant band can pull a mark far out, and the centre too.", "The shares of the highest filled and the lowest empty state are means over any states that are degenerate with them. Those within 0.3 eV can differ, since a flatter band nearby can outweigh that state.", "The rest of the states lies in shells that aren't named, such as most elements' outer s, or in no orbital, as between the atoms.", "These states are calculated without spin–orbit coupling, which would split Br 4p.", "The remaining notes are on the crystal's structure and ground state.", "In a crystal of molecules, the gap in r²SCAN+rVV10 was typically 35 to 45% narrower than by G₀W₀ in our tests."], "values": {"filled_shells": {"C 2p": {"electrons_per_atom": 2.7, "centre_eV": -5.19, "lower_mark_eV": -9.9, "upper_mark_eV": -1.2}, "H 1s": {"electrons_per_atom": 0.7, "centre_eV": -5.94, "lower_mark_eV": -9.9, "upper_mark_eV": -3.1}, "O 2p": {"electrons_per_atom": 4.3, "centre_eV": -4.72, "lower_mark_eV": -8.4, "upper_mark_eV": -0.8}, "N 2p": {"electrons_per_atom": 3.3, "centre_eV": -4.02, "lower_mark_eV": -8.0, "upper_mark_eV": -1.3}, "Br 4p": {"electrons_per_atom": 5.0, "centre_eV": -2.55, "lower_mark_eV": -5.7, "upper_mark_eV": -1.1}}, "shares_within_0.3_eV_of_the_valence_band_top_percent": {"C 2p": 53, "O 2p": 17, "Br 4p": 16, "N 2p": 13, "the rest": 1}, "shares_within_0.3_eV_of_the_conduction_band_bottom_percent": {"N 2p": 46, "C 2p": 41, "O 2p": 8, "Br 4p": 1, "the rest": 3}, "shares_of_the_highest_filled_state_percent": {"C 2p": 55, "Br 4p": 18, "O 2p": 14, "N 2p": 11, "the rest": 1}, "shares_of_the_lowest_empty_state_percent": {"N 2p": 47, "C 2p": 41, "O 2p": 9, "the rest": 3}}, "structure": {"cell": {"a": 6.958, "b": 7.984, "c": 15.113, "alpha": 77.97, "beta": 86.81, "gamma": 63.68}, "sites": [["C", "2i", 0.0383, 0.0007, 0.1865], ["C", "2i", 0.0162, 0.3752, 0.6299], ["C", "2i", 0.0644, 0.8056, 0.8018], ["C", "2i", 0.1187, 0.6846, 0.968], ["C", "2i", 0.1618, 0.6501, 0.8804], ["C", "2i", 0.1775, 0.5744, 0.4148], ["C", "2i", 0.1764, 0.6613, 0.4865], ["C", "2i", 0.1907, 0.1565, 0.5301], ["C", "2i", 0.2003, 0.2394, 0.6004], ["C", "2i", 0.2082, 0.5378, 0.043], ["C", "2i", 0.3012, 0.4658, 0.8687], ["C", "2i", 0.3427, 0.3563, 0.0293], ["C", "2i", 0.3779, 0.3621, 0.3189], ["C", "2i", 0.3924, 0.3185, 0.9431], ["H", "2i", -0.009, 0.8762, 0.5978], ["H", "2i", 0.0253, 0.4407, 0.6844], ["H", "2i", 0.0127, 0.827, 0.9784], ["H", "2i", 0.1728, 0.5668, 0.1102], ["H", "2i", 0.2791, 0.2855, 0.3275], ["H", "2i", 0.3244, 0.6217, 0.5235], ["H", "2i", 0.3317, 0.0484, 0.5064], ["H", "2i", 0.3404, 0.4384, 0.8012], ["H", "2i", 0.3254, 0.4741, 0.2577], ["H", "2i", 0.502, 0.1768, 0.9339], ["H", "2i", 0.4547, 0.737, 0.6851], ["O", "2i", 0.0203, 0.0715, 0.3441], ["O", "2i", 0.3694, 0.4431, 0.396], ["N", "2i", 0.0033, 0.2086, 0.4877], ["N", "2i", 0.0699, 0.7699, 0.7216], ["N", "2i", 0.1236, 0.8429, 0.1795], ["Br", "2i", 0.4602, 0.1524, 0.1315], ["Br", "2i", 0.472, 0.1707, 0.6534]], "relaxed_in": "r²SCAN+rVV10", "starting_structure": "a measured one from the Crystallography Open Database"}, "ground_state": {"method": "r²SCAN+rVV10", "program": "our DFT code", "energy_above_hull_meV_per_atom": 404, "magnetic_order": "none"}, "run_times": {"this_property": ["Our DFT code, r²SCAN+rVV10 single point with density of states (64 atoms, 48 k-points, 288-point k-mesh for the density of states): 3.9 min on 16 vCPUs (Intel Xeon)."]}}